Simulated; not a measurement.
{"property": "core-level binding energies and their shifts (XPS)", "surface": "bare GaN(10-10)", "species": "SF6 (sulfur hexafluoride), after a reaction on the surface. It is split into F3S (bonded to the surface's N), F (bonded to the surface's N) and 2 × F (bonded to the surface's Ga). Within the adsorbate 3 S–F bonds opened.", "structure_from": "r²SCAN+rVV10 in our DFT code relaxed it, after a search with a learned potential. That search was for the whole adsorbate and met this product on the way, so other products may lie lower, and the barrier to it wasn't calculated. In that functional it lies at -2.50 eV from the clean slab and the free adsorbate.", "series": ["Core levels of the products of the adsorption of fluorinating gases on bare GaN(10-10), changing the gas", "Core levels of the products of the adsorption of the compounds MF6 on bare GaN(10-10), changing the central atom M", "Core levels of the products of the adsorption of SF6 on the bare nonpolar faces of hexagonal semiconductors, changing the compound"], "slab": "The slab was cut from the bulk crystal, with 4 bilayers and a bare, relaxed back. The lowest 2 are held. Here its cell has 48 Ga, 48 N, S and 6 F in all, on 0.99 nm², which makes 1.01 of the added species per nm².", "definition": "A binding energy is the energy that takes one electron out of that atom's core shell, with the other electrons relaxed and the nuclei held, as in the main line of an X-ray photoelectron spectrum (XPS). It counts from the clean face's vacuum level, with the substrate's own lines held where they are on the clean face, as spectra are aligned in practice. A measured spectrum counts from the sample's Fermi level, and so lies several eV lower, so it's the distances between the lines here, the substrate's included, that compare with one. A shift is this line less the other, so that a positive one is a higher binding energy. Its initial-state part is the change in the depth of the shell's Kohn–Sham level without a hole, and its final-state part is the rest, which is negative where the hole is better screened. Satellites, multiplets and vibrations are left out.", "method": "Plane-wave PAW DFT in VASP 6.6.1, in r²SCAN, HSE06 and PBEsol, all on that one structure, with a cutoff of 450 eV, real-space projectors, Gaussian smearing of 0.05 eV, the Γ point, and the Coulomb kernel cut off across the vacuum. The PAW files are Ga_d, N_GW, S_GW and F. Each energy is the difference of two self-consistent total energies, with and without the hole (ΔSCF). The hole is spherical and has no spin, and the rest of the core is frozen. The runs have no spin. The electron leaves the slab. Our own classical correction turns the thin slab, with a hole in every cell, into a thick solid with one hole. It treats the hole as a charge in a layered dielectric (after Komsa and Pasquarello, Phys. Rev. Lett. 110, 095505, 2013), whose permittivity is the slab's own answer to a field in r²SCAN. With a hole the bands' fillings are held, with few or no empty bands, so VASP's warnings of too few bands and of their order are expected. The energy is minimised until a step gains under 3 meV, or for at most 16 steps (twice, if those still gain over 30), in PBEsol from the ground state's orbitals, and then in each other functional from the last one's. That aims at the state which grows out of the ground state, though where the hole pulls an empty level down, electrons can drift into it. Charges are Bader's, from critic2, and count the hole's own. They're only a rough guide to a shift, since a hole makes its atom's basin swell, and the border between two atoms of one element moves easily. So a species' gain of Bader electrons overstates what the hole draws from the slab, most of all where its atom is bonded to the surface. A bond here is a distance within about 0.4 Å of the sum of two covalent radii.", "scale": "The calculation gives only differences, so each functional is made to match one measured line of each element, which no shift depends on: S 2p3/2 at 170.2 eV in H2S gas (as given by Jolly, 1980); F 1s at 694.31 eV in HF gas (as given by Beach, 1985); Ga 2p3/2 at 1116.4 eV from the Fermi level in gallium (as given by the X-Ray Data Booklet), with HSE06 made to match r²SCAN on GaMe3 gas instead; N 1s at 405.52 eV in NH3 gas (as given by Jana and Herbert, 2023). ", "known_errors": "Our lab check was on OH, water and small molecules on oxides, half of them on TiO₂. r²SCAN missed 14 measured shifts between two lines of one element in one sample by 0.30 eV on average, or 11% of their mean size (HSE06 by 0.31 eV and PBEsol by 0.29 eV), and by 1.1 at most, and had the right sign in 14 of the 14 of 0.2 eV or more. It missed 4 distances between lines of unlike elements by 0.34 eV on average, or 0.16% (HSE06 by 0.26 eV and PBEsol by 0.53 eV), and by 0.5 at most. That met our own marks. It had no case like this one, with such a species on this sort of substrate, so these values' errors may be larger. The scale of Ga is set in a metallic crystal, and carries over to other materials less well. On such scales r²SCAN's binding energies of gases were off from measurements by -0.1 to +0.1 eV for Sn, -1.2 to -0.3 eV for Ti, -1.1 to -0.3 eV for Cr, +0.3 to +0.4 eV for Fe and +0.2 to +0.9 eV for Co (at most 0.3%), and no other element was tested. A distance between such a line and another element's has that error too, and shifts between like compounds should be surer. On the molecules by which we chose the PAW files, r²SCAN's shifts differed on average from those of all-electron PySCF, whose whole core relaxes, by 0.29 eV for S (6%; 6 molecules; 0.05 eV in the final-state part alone), 0.03 eV for F (3%; 8 molecules; 0.01 eV in the final-state part alone), 0.04 eV for Ga (2%; 4 molecules; 0.29 eV in the final-state part alone) and 0.04 eV for N (1%; 8 molecules; 0.02 eV in the final-state part alone). In tests on a few insulators and semiconductors, a line moved by 0.03 eV on average and 0.16 at most with the holes twice as far apart, at the same coverage (21 holes, in PBEsol); by 0.03 eV on average and 0.10 at most with a thicker slab (9 holes, in PBEsol); by 0.01 eV on average and 0.08 at most with a finer k-mesh (15 holes, in PBEsol); by 0.03 eV on average and 0.13 at most with a cutoff of 600 eV and exact projectors (9 holes, in r²SCAN). Between our thin slabs of one compound, the distance of the substrate's own lines from each other varies by up to about 0.4 eV (0.7 in SrTiO₃). No shift of a surface species from a free molecule was checked against measurements, and such a one also has the error of the face's vacuum level. The lines are for this coverage, and include the field of the species in the other cells. In three PBEsol tests outside metals, a quarter of the coverage moved a line by 0.14 to 0.37 eV, or 14 to 27% of the species' change to the vacuum level. A line also depends on its structure: bonds 0.02 Å shorter moved one molecule's Hf 4f by 0.22 eV.", "substrate": {"about": "Its own lines are of a hole on one atom near the clean slab's middle, which is only 5 Å under its outermost atoms, moved by their initial-state shifts to the mean of that element's atoms there.", "binding_energy_eV": {"Ga 2p3/2": {"r²SCAN": 1121.56, "HSE06": 1121.52, "PBEsol": 1121.49}, "N 1s": {"r²SCAN": 401.79, "HSE06": 401.79, "PBEsol": 402.08}}, "electronic_permittivity_in_the_slab's_middle_in_r²SCAN": 5.8, "change_of_the_vacuum_level_from_the_clean_face's_in_r²SCAN_eV": 1.5}, "lines": [{"line": "S 2p3/2", "atom": "S1", "which_is": "S in F3S, bonded to 3 F, and to N of the surface", "atoms_like_it_with_itself": 1, "bond_lengths_ang": {"F": [1.56, 1.67, 1.67], "surface N": [1.84]}, "height_over_the_clean_face's_outermost_heavy_atom_ang": 1.9, "doubt": "Its energy was slow to settle, probably as electrons drifted into a level that the hole pulls down. So every functional's value may include some or all of that transfer, and a measured line may be split, or lie higher. ", "binding_energy_eV": {"r²SCAN": 173.06, "HSE06": 173.64, "PBEsol": 172.77}, "shifts": [{"from": "free SF6's S bonded to 6 F", "eV": {"r²SCAN": -7.03, "HSE06": -6.75, "PBEsol": -6.8}, "initial-state_part_in_r²SCAN_eV": -4.2, "final-state_part_in_r²SCAN_eV": -2.83}], "in_r²SCAN": {"bader_charge_without_and_with_the_hole_e": [2.27, 1.73], "species'_gain_of_bader_electrons_with_the_hole": 0.76, "correction_for_the_hole's_images_already_included_eV": 3.16}}, {"line": "F 1s", "atom": "F2", "which_is": "F, bonded to N of the surface", "atoms_like_it_with_itself": 1, "bond_lengths_ang": {"surface N": [1.47]}, "height_over_the_clean_face's_outermost_heavy_atom_ang": 1.2, "doubt": "Its energy was slow to settle, probably as electrons drifted into a level that the hole pulls down. So every functional's value may include some or all of that transfer, and a measured line may be split, or lie higher. ", "binding_energy_eV": {"r²SCAN": 690.6, "HSE06": 690.63, "PBEsol": 690.66}, "shifts": [{"from": "free SF6's F bonded to S", "eV": {"r²SCAN": -4.28, "HSE06": -4.26, "PBEsol": -4.14}, "initial-state_part_in_r²SCAN_eV": -1.1, "final-state_part_in_r²SCAN_eV": -3.18}], "in_r²SCAN": {"bader_charge_without_and_with_the_hole_e": [-0.4, 0.12], "species'_gain_of_bader_electrons_with_the_hole": 0.41, "correction_for_the_hole's_images_already_included_eV": 3.17}}, {"line": "F 1s", "atom": "F3", "which_is": "F, bonded to Ga of the surface", "atoms_like_it_with_itself": 1, "bond_lengths_ang": {"surface Ga": [1.75]}, "height_over_the_clean_face's_outermost_heavy_atom_ang": 1.8, "binding_energy_eV": {"r²SCAN": 688.48, "HSE06": 688.36, "PBEsol": 688.58}, "shifts": [{"from": "free SF6's F bonded to S", "eV": {"r²SCAN": -6.4, "HSE06": -6.53, "PBEsol": -6.22}, "initial-state_part_in_r²SCAN_eV": -4.2, "final-state_part_in_r²SCAN_eV": -2.2}], "in_r²SCAN": {"bader_charge_without_and_with_the_hole_e": [-0.72, 0.03], "species'_gain_of_bader_electrons_with_the_hole": 0.21, "correction_for_the_hole's_images_already_included_eV": 3.37}}, {"line": "F 1s", "atom": "F4", "which_is": "F, bonded to Ga of the surface", "atoms_like_it_with_itself": 1, "bond_lengths_ang": {"surface Ga": [1.78]}, "height_over_the_clean_face's_outermost_heavy_atom_ang": 1.8, "binding_energy_eV": {"r²SCAN": 688.63, "HSE06": 688.5, "PBEsol": 688.73}, "shifts": [{"from": "free SF6's F bonded to S", "eV": {"r²SCAN": -6.25, "HSE06": -6.39, "PBEsol": -6.07}, "initial-state_part_in_r²SCAN_eV": -3.77, "final-state_part_in_r²SCAN_eV": -2.48}], "in_r²SCAN": {"bader_charge_without_and_with_the_hole_e": [-0.72, 0.01], "species'_gain_of_bader_electrons_with_the_hole": 0.23, "correction_for_the_hole's_images_already_included_eV": 3.37}}, {"line": "F 1s", "atom": "F5", "which_is": "F in F3S, bonded to S", "atoms_like_it_with_itself": 1, "bond_lengths_ang": {"S": [1.67]}, "height_over_the_clean_face's_outermost_heavy_atom_ang": 3.5, "binding_energy_eV": {"r²SCAN": 689.77, "HSE06": 689.65, "PBEsol": 689.82}, "shifts": [{"from": "free SF6's F bonded to S", "eV": {"r²SCAN": -5.11, "HSE06": -5.24, "PBEsol": -4.97}, "initial-state_part_in_r²SCAN_eV": -2.53, "final-state_part_in_r²SCAN_eV": -2.58}], "in_r²SCAN": {"bader_charge_without_and_with_the_hole_e": [-0.63, 0.06], "species'_gain_of_bader_electrons_with_the_hole": 0.37, "correction_for_the_hole's_images_already_included_eV": 3.69}}, {"line": "F 1s", "atom": "F6", "which_is": "F in F3S, bonded to S", "atoms_like_it_with_itself": 2, "bond_lengths_ang": {"S": [1.56]}, "height_over_the_clean_face's_outermost_heavy_atom_ang": 2.1, "doubt": "Its energy was slow to settle, probably as electrons drifted into a level that the hole pulls down. So every functional's value may include some or all of that transfer, and a measured line may be split, or lie higher. ", "binding_energy_eV": {"r²SCAN": 692.19, "HSE06": 692.19, "PBEsol": 692.09}, "shifts": [{"from": "free SF6's F bonded to S", "eV": {"r²SCAN": -2.69, "HSE06": -2.7, "PBEsol": -2.71}, "initial-state_part_in_r²SCAN_eV": -0.27, "final-state_part_in_r²SCAN_eV": -2.42}], "in_r²SCAN": {"bader_charge_without_and_with_the_hole_e": [-0.67, 0.02], "species'_gain_of_bader_electrons_with_the_hole": 0.34, "range_of_the_like_atoms'_initial-state_shifts_from_this_one_eV": [0.0, 0.06], "correction_for_the_hole's_images_already_included_eV": 3.44}}, {"line": "Ga 2p3/2", "atom": "Ga7", "which_is": "surface Ga bonded to 3 N, and to F of the species", "atoms_like_it_with_itself": 2, "bond_lengths_ang": {"N": [1.93, 1.94, 2.0], "species F": [1.75]}, "height_over_the_clean_face's_outermost_heavy_atom_ang": 0.1, "binding_energy_eV": {"r²SCAN": 1122.0, "HSE06": 1122.01, "PBEsol": 1121.88}, "shifts": [{"from": "the substrate's own line", "eV": {"r²SCAN": 0.43, "HSE06": 0.5, "PBEsol": 0.39}, "initial-state_part_in_r²SCAN_eV": -0.11, "final-state_part_in_r²SCAN_eV": 0.54}], "in_r²SCAN": {"bader_charge_without_and_with_the_hole_e": [1.76, 2.1], "range_of_the_like_atoms'_initial-state_shifts_from_this_one_eV": [0.0, 0.16], "correction_for_the_hole's_images_already_included_eV": 3.13}}, {"line": "N 1s", "atom": "N8", "which_is": "surface N bonded to 3 Ga, and to F of the species", "atoms_like_it_with_itself": 1, "bond_lengths_ang": {"Ga": [1.94, 1.96, 2.0], "species F": [1.47]}, "height_over_the_clean_face's_outermost_heavy_atom_ang": -0.1, "doubt": "Its energy was slow to settle, probably as electrons drifted into a level that the hole pulls down. So every functional's value may include some or all of that transfer, and a measured line may be split, or lie higher. ", "binding_energy_eV": {"r²SCAN": 404.4, "HSE06": 404.57, "PBEsol": 404.56}, "shifts": [{"from": "the substrate's own line", "eV": {"r²SCAN": 2.61, "HSE06": 2.78, "PBEsol": 2.48}, "initial-state_part_in_r²SCAN_eV": 1.97, "final-state_part_in_r²SCAN_eV": 0.64}], "in_r²SCAN": {"bader_charge_without_and_with_the_hole_e": [-0.8, -0.68], "correction_for_the_hole's_images_already_included_eV": 3.1}}, {"line": "N 1s", "atom": "N9", "which_is": "surface N bonded to 3 Ga, and to S of the species", "atoms_like_it_with_itself": 1, "bond_lengths_ang": {"Ga": [1.95, 1.98, 2.0], "species S": [1.84]}, "height_over_the_clean_face's_outermost_heavy_atom_ang": 0.1, "binding_energy_eV": {"r²SCAN": 402.43, "HSE06": 402.47, "PBEsol": 402.65}, "shifts": [{"from": "the substrate's own line", "eV": {"r²SCAN": 0.64, "HSE06": 0.68, "PBEsol": 0.57}, "initial-state_part_in_r²SCAN_eV": 0.42, "final-state_part_in_r²SCAN_eV": 0.22}], "in_r²SCAN": {"bader_charge_without_and_with_the_hole_e": [-1.43, -1.24], "correction_for_the_hole's_images_already_included_eV": 3.22}}], "agreement_of_the_functionals": {"shifts_whose_sign_they_agree_on": 9, "shifts_whose_sign_they_disagree_on": 0, "their_mean_span": "0.21 eV, or 5% of the shifts' mean size"}, "clean_face's_top_atoms'_binding_energies_in_r²SCAN_eV": ["N bonded to 3 Ga, 0.0 Å deep: 400.98", "Ga bonded to 3 N, 0.3 Å deep: 1122.21", "Ga bonded to 4 N, 0.8 Å deep: 1121.22", "N bonded to 4 Ga, 0.9 Å deep: 402.21"], "structure": {"about": "In Å, with z along the outward normal. The atoms with lines are numbered, and the rest of the species and the slab's nearest atoms follow.", "cell_ang": [[10.845, 0.0, 0.0], [-4.937, 9.095, 0.0], [0.0, 0.0, 23.0]], "atoms": ["S1 0.00 0.00 0.00", "F2 2.36 1.69 -0.69", "F3 3.93 -0.84 -0.10", "F4 0.91 -2.42 -0.12", "F5 -0.14 0.45 1.60", "F6 -1.25 -0.90 0.24", "Ga7 3.66 -0.63 -1.81", "N8 2.70 1.11 -2.00", "N9 -0.09 -0.37 -1.80", "F -0.81 1.43 -0.30", "Ga 0.87 -2.13 -1.88", "N 2.55 -1.89 -2.75", "Ga 0.97 0.91 -2.83", "N 5.33 -0.41 -2.78", "Ga 3.87 2.48 -2.78", "Ga -1.82 -0.62 -2.72", "Ga -7.59 -6.53 -2.10", "N -2.88 -1.92 -1.91", "N -5.82 -6.48 -2.80", "N -0.23 -3.43 -2.78", "N 1.31 0.35 -4.63", "N 4.09 1.87 -4.63", "Ga -4.81 -5.01 -2.14", "Ga -4.58 -2.11 -2.69", "N -3.02 -4.97 -2.78", "Ga -7.37 -3.62 -2.68", "N -8.61 -8.00 -2.77", "Ga 6.35 1.04 -2.12", "N 5.50 2.63 -1.90", "N -5.66 -3.44 -1.93", "N -1.46 -1.14 -4.60", "Ga 2.26 -1.37 -4.61", "Ga 5.02 0.15 -4.64", "N -8.45 -4.95 -1.91"]}, "run_times": ["the ground state of a slab in VASP, in PBEsol and then r²SCAN and then HSE06, with its answer to a field (103 atoms): 1,755 s on 16 vCPUs (AMD EPYC).", "a core hole of a slab in VASP, in PBEsol and then r²SCAN and then HSE06, 9 runs (103 atoms): 1,090 to 2,441 s each on 16 vCPUs (AMD EPYC, Intel Xeon)."]}